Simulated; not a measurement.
{"formula": "Ca4AsS2Br", "space_group": "I4/mmm", "property": "relaxed structure and formation energy", "method": {"name": "r²SCAN+rVV10", "program": "dft"}, "notes": ["A learned potential took the relaxation's first steps, and DFT finished it. No distortion of lower symmetry was looked for, except any that an order of spins or orbitals brings, so the crystal may be unstable against one.", "The hull is built from a list of measured and predicted phases of these elements, in the same method. Most of those were relaxed by a learned potential and then loosely by DFT, which in a few left the potential's cell as it was.", "A label such as Ca1 counts that element's sites, in the structure's order.", "Our list of phases has no other structure of this formula, so none was compared.", "The gap in r²SCAN+rVV10 is typically 20 to 30% too narrow, by our tests."], "structure": {"cell": {"a": 5.808, "c": 11.759}, "sites": [["Ca", "4c", 0, 0.5, 0], ["Ca", "4e", 0, 0, 0.2375], ["As", "2a", 0, 0, 0], ["S", "4d", 0, 0.5, 0.25], ["Br", "2b", 0, 0, 0.5]], "relaxed_in": "r²SCAN+rVV10", "before_relaxation": {"source": "a calculated one from the Alexandria database", "space_group": "I4/mmm", "cell": {"a": 5.857, "c": 11.892}, "sites": [["Ca", "4c", 0, 0.5, 0], ["Ca", "4e", 0, 0, 0.2364], ["As", "2a", 0, 0, 0], ["S", "4d", 0, 0.5, 0.25], ["Br", "2b", 0, 0, 0.5]]}}, "values": {"formation_energy_eV_per_atom": -2.107, "energy_above_hull_meV_per_atom": 42, "cohesive_energy_eV_per_atom": 4.55, "band_gap_eV": 1.66, "gap_is_direct": false, "least_direct_gap_eV": 1.71, "density_g_per_cm3": 3.18, "volume_Å3_per_atom": 24.79, "magnetic_order": "none", "dimensions_of_bonding": 3, "is_polar": false, "nearest_neighbours_Å": {"Ca–As": 2.79, "Ca–Br": 2.9, "Ca–S": 2.91}, "neighbours": {"Ca1": "2 As at 2.90 Å, 2 Br at 2.90 Å and 2 S at 2.94 Å [CaAs₂Br₂S₂ octahedron]", "Ca2": "1 As at 2.79 Å, 4 S at 2.91 Å and 1 Br at 3.09 Å [CaAsS₄Br octahedron]", "As": "6 Ca (2 at 2.79 and 4 at 2.90 Å)", "S": "6 Ca (4 at 2.91 and 2 at 2.94 Å)", "Br": "6 Ca (4 at 2.90 and 2 at 3.09 Å)"}, "lowest_mixture_of_other_formulas": [{"formula": "CaS", "space_group": "Fm-3m", "share_of_atoms": 0.5, "formation_energy_eV_per_atom": -2.485, "structure_is_from": "the Materials Project"}, {"formula": "Ca2AsBr", "space_group": "C2/c", "share_of_atoms": 0.5, "formation_energy_eV_per_atom": -1.813, "structure_is_by_analogy": true}], "energy_above_that_mixture_meV_per_atom": 42}, "notes_on_the_results": {"notes": ["Through its 2 As, 2 S and 2 Br, Ca1 shares edges with 12 Ca, and corners with 6 Ca (Ca–Br/As/S–Ca 180°). Through its 1 As, 4 S and 1 Br, Ca2 shares edges with 12 Ca, and corners with 6 Ca (Ca–As/S/Br–Ca 174 to 180°).", "The formation energy is relative to fcc Ca, grey As, orthorhombic S₈ and solid Br₂.", "No moments survive from a start with parallel spins.", "The band gap is indirect, from the zone-boundary point k = (0, 0, 1) to Γ. The least direct gap lies at the zone-boundary point k = (0, 0, 1). Here k is in the reciprocal axes of the conventional cell."], "on_the_method": {"known_error": "On compounds with a large volume per atom in our tests, it missed measured formation enthalpies by 0.06 eV per atom and volumes by 1.7% on average. Its competing phases and elements may have used any of our builds. Put on one zero, their energies agreed within 0.13 meV per atom in nine of ten, but about one magnetic run in fifty ended in another state."}}, "run_times": {"relaxation_and_ground_state": ["The learned potential PET-MAD, first guess at the structure, which DFT may not use (8 atoms): 9 s on 4 vCPUs (Intel Xeon).", "r²SCAN+rVV10 single point, 2 runs (8 atoms): 12 s (200 k-points) and 15 s (75 k-points, spin-polarised) on 4 vCPUs (Intel Xeon).", "r²SCAN+rVV10 relaxation (8 atoms, 75 k-points, 4 steps): 8 s on 4 vCPUs (Intel Xeon).", "r²SCAN+rVV10 single point with band energies, 2 runs (8 atoms, 75 k-points): 7 s (bands at 19 k-points) and 10 s (bands at 49 k-points) on 4 vCPUs (Intel Xeon).", "Together these used 4.1 vCPU-minutes."]}}